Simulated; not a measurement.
{"formula": "CdIn2S4", "space_group": "Fd-3m", "property": "the band gap in the modified Becke–Johnson potential, a semilocal stand-in for a hybrid", "method": {"name": "the mBJ potential, starting from the crystal as relaxed in r²SCAN", "program": "VASP 6.6.1", "run_in": "mBJ", "in_general": "Tran and Blaha's potential (2009) is made for gaps. It is self-consistent on the ground state's structure and magnetic order, without spin–orbit coupling. In our tests against measured gaps, it erred by 0.2 eV without bias for 29 common s–p semiconductors, where r²SCAN was 0.55 too low. mBJ averaged 0.7 too low for wide-gap insulators, 0.4 for empty d shells and 1.3 for copper(I). Open d shells can be far off. VASP gives the potential and its levels, and our own scripts find the band edges.", "caveats": ["The authors of mBJ fitted its two parameters to the measured band gaps of 23 solids, and this crystal may have been among them.", "It is calculated as a normal spinel, with all the Cd on the tetrahedral sites. Real samples can be partly inverted."]}, "values": {"band_gap_in_mBJ_in_eV": 2.54, "excess_of_the_least_direct_gap_over_the_band_gap_in_mBJ_in_eV": 0.11}, "structure": {"origin_choice": 2, "cell": {"a": 10.918}, "sites": [["Cd", "8a", 0.125, 0.125, 0.125], ["In", "16d", 0.5, 0.5, 0.5], ["S", "32e", 0.2595, 0.2595, 0.2595]], "relaxed_in": "r²SCAN", "starting_structure": "a measured one from the Crystallography Open Database"}, "notes_on_the_results": {"notes": ["Band gap in mBJ, by VASP, on the structure that r²SCAN gave: 2.54 eV, indirect, from a point near k = (0.59, 0.59, 0) to Γ. The least direct gap is 2.65 eV, at Γ. Here k is in the reciprocal axes of the conventional cell.", "The potential's strength c, which follows from the cell's mean of |∇ρ|/ρ, is 1.27. Becke and Johnson's own potential has c = 1.", "Band gap in r²SCAN itself, by our DFT code in the ground state: 1.77 eV, indirect, from a point near k = (0.6, 0.6, 0) to Γ."]}, "run_times": {"this_calculation": ["VASP, mBJ ground state and band-edge search (14 atoms, 3×3×3 k-mesh): 5.6 min on 16 vCPUs (Intel Xeon)."]}}